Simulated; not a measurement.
{"series": "On InF₃(01-12), one In atom takes one C₂H₅ after another", "what_changes": "their number", "about": "These values are gathered from the members' own records, and the series may have further members that aren't given here. A pair of members is compared in the methods that have both. The methods disagree on it if two put it in opposite orders, each by more than any stated margin, and it's otherwise too close to tell if one is within that margin. Signs are counted likewise. A percentage is null where the mean size is within the margin. Agreement between methods doesn't show that they're right.", "quantities": [{"quantity": "the energy to take up the last ligand from its acid, in eV", "methods_and_checks": ["A model of a step in thermal atomic layer etching. Materials and reagents are varied systematically, so this pair needn't be a known or workable etch. Each value is the energy of its equation's right side less the left, so a large positive one is a very unfavourable step. What isn't in square brackets is a gas. Each gas is the one written molecule, though some would condense or form dimers, as those of Al and Ga do strongly. Plane-wave PAW DFT, with no zero-point terms. Learned potentials proposed the structures, r²SCAN+rVV10 converged them, and any other method is a single point on those. RPBE has no dispersion term, so can put a state that dispersion binds, as it does a large adsorbed molecule, far too high. This sort missed our check against the temperatures at which chlorosilanes and TiCl₄ begin to etch fluoride powders, which tests only an order. Over 17 cases, the energy of an atom's whole removal from one flat face in r²SCAN+rVV10 put 28 of 38 like pairs (74%) in the measured order, where the mark was 75% and chance gives 50%. Those cases rest on seven slabs, and no other ligand or sort of surface was tested. With two or more ligands on the atom, one search alone can miss a far lower form. "], "members": [{"member": "1", "note": "[surface] + C₂H₆ → [In with 1 C₂H₅] + HF. By a learned potential, the surface with 1 C₂H₅ on its In atom and 1 F fewer is metastable by about 0.2 eV.", "r²SCAN+rVV10": 1.53, "HSE06-D3(BJ)": 1.38, "rev-vdW-DF2": 1.28, "ωB97M-V": 1.49}, {"member": "2", "note": "[In with 1 C₂H₅] + C₂H₆ → [In with 2 C₂H₅] + HF. With 2 C₂H₅, 1 of the surface's own F has gone to a new site, and that state's energy includes this, on which the methods can differ much. With 2 C₂H₅, a ligand is mainly bonded to a neighbouring In atom. By a learned potential, the surface with 2 C₂H₅ on its In atom and 2 F fewer is metastable by about 1.5 eV.", "r²SCAN+rVV10": 2.05, "HSE06-D3(BJ)": 1.7, "rev-vdW-DF2": 1.51, "RPBE": 1.28, "ωB97M-V": 1.97}, {"member": "3", "note": "[In with 2 C₂H₅] + C₂H₆ → [In with 3 C₂H₅] + HF. With 2 C₂H₅, 1 of the surface's own F has gone to a new site, and that state's energy includes this, on which the methods can differ much. With 2 C₂H₅, a ligand is mainly bonded to a neighbouring In atom. With 3 C₂H₅, the In atom has moved 3.3 Å from its site, and is already partly removed. With 3 C₂H₅, a ligand is mainly bonded to a neighbouring In atom. By a learned potential, the surface with 2 C₂H₅ on its In atom and 2 F fewer is metastable by about 1.5 eV.", "r²SCAN+rVV10": 2.23, "HSE06-D3(BJ)": 2.11, "rev-vdW-DF2": 2.08, "RPBE": 2.67, "ωB97M-V": 2.06}]}, {"quantity": "the energy for the atom to leave with its ligands, in eV", "methods_and_checks": ["A model of a step in thermal atomic layer etching. Materials and reagents are varied systematically, so this pair needn't be a known or workable etch. Each value is the energy of its equation's right side less the left, so a large positive one is a very unfavourable step. What isn't in square brackets is a gas. Each gas is the one written molecule, though some would condense or form dimers, as those of Al and Ga do strongly. Plane-wave PAW DFT, with no zero-point terms. Learned potentials proposed the structures, r²SCAN+rVV10 converged them, and any other method is a single point on those. RPBE has no dispersion term, so can put a state that dispersion binds, as it does a large adsorbed molecule, far too high. This sort missed our check against the temperatures at which chlorosilanes and TiCl₄ begin to etch fluoride powders, which tests only an order. Over 17 cases, the energy of an atom's whole removal from one flat face in r²SCAN+rVV10 put 28 of 38 like pairs (74%) in the measured order, where the mark was 75% and chance gives 50%. Those cases rest on seven slabs, and no other ligand or sort of surface was tested. With two or more ligands on the atom, one search alone can miss a far lower form. "], "members": [{"member": "1", "note": "[In with 1 C₂H₅] → [vacancy] + InF₂(C₂H₅). By a learned potential, the surface with 1 C₂H₅ on its In atom and 1 F fewer is metastable by about 0.2 eV.", "r²SCAN+rVV10": 3.78, "HSE06-D3(BJ)": 3.36, "rev-vdW-DF2": 2.91, "RPBE": 1.29, "ωB97M-V": 3.58}, {"member": "2", "note": "[In with 2 C₂H₅] → [vacancy] + InF(C₂H₅)₂. With 2 C₂H₅, 1 of the surface's own F has gone to a new site, and that state's energy includes this, on which the methods can differ much. With 2 C₂H₅, a ligand is mainly bonded to a neighbouring In atom. By a learned potential, the surface with 2 C₂H₅ on its In atom and 2 F fewer is metastable by about 1.5 eV.", "r²SCAN+rVV10": 2.72, "HSE06-D3(BJ)": 2.54, "rev-vdW-DF2": 2.33, "RPBE": 1.04, "ωB97M-V": 2.56}, {"member": "3", "note": "[In with 3 C₂H₅] → [vacancy] + In(C₂H₅)₃. With 3 C₂H₅, the In atom has moved 3.3 Å from its site, and is already partly removed. With 3 C₂H₅, a ligand is mainly bonded to a neighbouring In atom. By a learned potential, the surface with 3 C₂H₅ on its In atom and 3 F fewer is metastable by about 1.1 eV.", "r²SCAN+rVV10": 1.99, "HSE06-D3(BJ)": 1.75, "rev-vdW-DF2": 1.68, "RPBE": -0.16, "ωB97M-V": 1.86}], "agreement": {"margin": 0.03, "all methods but RPBE": {"on_each_member's_sign": {"agree": 3, "disagree": 0}, "on_each_pair's_order": {"agree": 3, "disagree": 0}}, "all methods": {"on_each_member's_sign": {"agree": 2, "disagree": 1}, "on_each_pair's_order": {"agree": 3, "disagree": 0}}, "HSE06-D3(BJ) against r²SCAN+rVV10": {"on_each_member's_sign": {"agree": 3, "disagree": 0}, "on_each_pair's_order": {"agree": 3, "disagree": 0}, "mean_difference": -0.28, "mean_absolute_difference_as_percent_of_the_mean_size": 9.9, "mean_absolute_difference_in_changes_between_members_as_percent_of_their_mean_size": 13.4}, "rev-vdW-DF2 against r²SCAN+rVV10": {"on_each_member's_sign": {"agree": 3, "disagree": 0}, "on_each_pair's_order": {"agree": 3, "disagree": 0}, "mean_difference": -0.523, "mean_absolute_difference_as_percent_of_the_mean_size": 18.5, "mean_absolute_difference_in_changes_between_members_as_percent_of_their_mean_size": 31.3}, "ωB97M-V against r²SCAN+rVV10": {"on_each_member's_sign": {"agree": 3, "disagree": 0}, "on_each_pair's_order": {"agree": 3, "disagree": 0}, "mean_difference": -0.163, "mean_absolute_difference_as_percent_of_the_mean_size": 5.8, "mean_absolute_difference_in_changes_between_members_as_percent_of_their_mean_size": 3.9}, "RPBE against r²SCAN+rVV10": {"on_each_member's_sign": {"agree": 2, "disagree": 1}, "on_each_pair's_order": {"agree": 3, "disagree": 0}, "mean_difference": -2.11, "mean_absolute_difference_as_percent_of_the_mean_size": 74.4, "mean_absolute_difference_in_changes_between_members_as_percent_of_their_mean_size": 45.3}}}, {"quantity": "the energy of the whole removal from this site, in eV", "methods_and_checks": ["A model of a step in thermal atomic layer etching. Materials and reagents are varied systematically, so this pair needn't be a known or workable etch. Each value is the energy of its equation's right side less the left, so a large positive one is a very unfavourable step. What isn't in square brackets is a gas. Each gas is the one written molecule, though some would condense or form dimers, as those of Al and Ga do strongly. Plane-wave PAW DFT, with no zero-point terms. Learned potentials proposed the structures, r²SCAN+rVV10 converged them, and any other method is a single point on those. RPBE has no dispersion term, so can put a state that dispersion binds, as it does a large adsorbed molecule, far too high. This sort missed our check against the temperatures at which chlorosilanes and TiCl₄ begin to etch fluoride powders, which tests only an order. Over 17 cases, the energy of an atom's whole removal from one flat face in r²SCAN+rVV10 put 28 of 38 like pairs (74%) in the measured order, where the mark was 75% and chance gives 50%. Those cases rest on seven slabs, and no other ligand or sort of surface was tested. With two or more ligands on the atom, one search alone can miss a far lower form. "], "members": [{"member": "1", "note": "[surface] + C₂H₆ → [vacancy] + InF₂(C₂H₅) + HF.", "r²SCAN+rVV10": 5.31, "HSE06-D3(BJ)": 4.74, "rev-vdW-DF2": 4.19, "RPBE": 2.93, "ωB97M-V": 5.07}, {"member": "2", "note": "[surface] + 2 C₂H₆ → [vacancy] + InF(C₂H₅)₂ + 2 HF.", "r²SCAN+rVV10": 6.3, "HSE06-D3(BJ)": 5.63, "rev-vdW-DF2": 5.13, "RPBE": 3.97, "ωB97M-V": 6.01}, {"member": "3", "note": "[surface] + 3 C₂H₆ → [vacancy] + In(C₂H₅)₃ + 3 HF.", "r²SCAN+rVV10": 7.81, "HSE06-D3(BJ)": 6.94, "rev-vdW-DF2": 6.57, "RPBE": 5.44, "ωB97M-V": 7.37}], "agreement": {"margin": 0.03, "all methods but RPBE": {"on_each_member's_sign": {"agree": 3, "disagree": 0}, "on_each_pair's_order": {"agree": 3, "disagree": 0}}, "all methods": {"on_each_member's_sign": {"agree": 3, "disagree": 0}, "on_each_pair's_order": {"agree": 3, "disagree": 0}}, "HSE06-D3(BJ) against r²SCAN+rVV10": {"on_each_member's_sign": {"agree": 3, "disagree": 0}, "on_each_pair's_order": {"agree": 3, "disagree": 0}, "mean_difference": -0.703, "mean_absolute_difference_as_percent_of_the_mean_size": 10.9, "mean_absolute_difference_in_changes_between_members_as_percent_of_their_mean_size": 12.0}, "rev-vdW-DF2 against r²SCAN+rVV10": {"on_each_member's_sign": {"agree": 3, "disagree": 0}, "on_each_pair's_order": {"agree": 3, "disagree": 0}, "mean_difference": -1.18, "mean_absolute_difference_as_percent_of_the_mean_size": 18.2, "mean_absolute_difference_in_changes_between_members_as_percent_of_their_mean_size": 4.8}, "ωB97M-V against r²SCAN+rVV10": {"on_each_member's_sign": {"agree": 3, "disagree": 0}, "on_each_pair's_order": {"agree": 3, "disagree": 0}, "mean_difference": -0.323, "mean_absolute_difference_as_percent_of_the_mean_size": 5.0, "mean_absolute_difference_in_changes_between_members_as_percent_of_their_mean_size": 8.0}, "RPBE against r²SCAN+rVV10": {"on_each_member's_sign": {"agree": 3, "disagree": 0}, "on_each_pair's_order": {"agree": 3, "disagree": 0}, "mean_difference": -2.36, "mean_absolute_difference_as_percent_of_the_mean_size": 36.5, "mean_absolute_difference_in_changes_between_members_as_percent_of_their_mean_size": 2.0}}}, {"quantity": "the energy of the whole removal from the bulk crystal, in eV", "methods_and_checks": ["A model of a step in thermal atomic layer etching. Materials and reagents are varied systematically, so this pair needn't be a known or workable etch. Each value is the energy of its equation's right side less the left, so a large positive one is a very unfavourable step. What isn't in square brackets is a gas. Each gas is the one written molecule, though some would condense or form dimers, as those of Al and Ga do strongly. Plane-wave PAW DFT, with no zero-point terms. Learned potentials proposed the structures, r²SCAN+rVV10 converged them, and any other method is a single point on those. RPBE has no dispersion term, so can put a state that dispersion binds, as it does a large adsorbed molecule, far too high. This sort missed our check against the temperatures at which chlorosilanes and TiCl₄ begin to etch fluoride powders, which tests only an order. Over 17 cases, the energy of an atom's whole removal from one flat face in r²SCAN+rVV10 put 28 of 38 like pairs (74%) in the measured order, where the mark was 75% and chance gives 50%. Those cases rest on seven slabs, and no other ligand or sort of surface was tested. With two or more ligands on the atom, one search alone can miss a far lower form. "], "members": [{"member": "1", "note": "[In's share of the crystal] + C₂H₆ → InF₂(C₂H₅) + HF.", "r²SCAN+rVV10": 4.12, "HSE06-D3(BJ)": 3.66, "rev-vdW-DF2": 3.28, "RPBE": 2.39, "ωB97M-V": 3.91}, {"member": "2", "note": "[In's share of the crystal] + 2 C₂H₆ → InF(C₂H₅)₂ + 2 HF.", "r²SCAN+rVV10": 5.11, "HSE06-D3(BJ)": 4.55, "rev-vdW-DF2": 4.22, "RPBE": 3.42, "ωB97M-V": 4.85}, {"member": "3", "note": "[In's share of the crystal] + 3 C₂H₆ → In(C₂H₅)₃ + 3 HF.", "r²SCAN+rVV10": 6.62, "HSE06-D3(BJ)": 5.86, "rev-vdW-DF2": 5.66, "RPBE": 4.89, "ωB97M-V": 6.21}], "agreement": {"margin": 0.03, "all methods but RPBE": {"on_each_member's_sign": {"agree": 3, "disagree": 0}, "on_each_pair's_order": {"agree": 3, "disagree": 0}}, "all methods": {"on_each_member's_sign": {"agree": 3, "disagree": 0}, "on_each_pair's_order": {"agree": 3, "disagree": 0}}, "HSE06-D3(BJ) against r²SCAN+rVV10": {"on_each_member's_sign": {"agree": 3, "disagree": 0}, "on_each_pair's_order": {"agree": 3, "disagree": 0}, "mean_difference": -0.593, "mean_absolute_difference_as_percent_of_the_mean_size": 11.2, "mean_absolute_difference_in_changes_between_members_as_percent_of_their_mean_size": 12.0}, "rev-vdW-DF2 against r²SCAN+rVV10": {"on_each_member's_sign": {"agree": 3, "disagree": 0}, "on_each_pair's_order": {"agree": 3, "disagree": 0}, "mean_difference": -0.897, "mean_absolute_difference_as_percent_of_the_mean_size": 17.0, "mean_absolute_difference_in_changes_between_members_as_percent_of_their_mean_size": 4.8}, "ωB97M-V against r²SCAN+rVV10": {"on_each_member's_sign": {"agree": 3, "disagree": 0}, "on_each_pair's_order": {"agree": 3, "disagree": 0}, "mean_difference": -0.293, "mean_absolute_difference_as_percent_of_the_mean_size": 5.6, "mean_absolute_difference_in_changes_between_members_as_percent_of_their_mean_size": 8.0}, "RPBE against r²SCAN+rVV10": {"on_each_member's_sign": {"agree": 3, "disagree": 0}, "on_each_pair's_order": {"agree": 3, "disagree": 0}, "mean_difference": -1.72, "mean_absolute_difference_as_percent_of_the_mean_size": 32.5, "mean_absolute_difference_in_changes_between_members_as_percent_of_their_mean_size": 1.6}}}, {"quantity": "the energy to take up the last ligand from another reagent, in eV", "methods_and_checks": ["A model of a step in thermal atomic layer etching. Materials and reagents are varied systematically, so this pair needn't be a known or workable etch. Each value is the energy of its equation's right side less the left, so a large positive one is a very unfavourable step. What isn't in square brackets is a gas. Each gas is the one written molecule, though some would condense or form dimers, as those of Al and Ga do strongly. Plane-wave PAW DFT, with no zero-point terms. Learned potentials proposed the structures, r²SCAN+rVV10 converged them, and any other method is a single point on those. RPBE has no dispersion term, so can put a state that dispersion binds, as it does a large adsorbed molecule, far too high. This sort missed our check against the temperatures at which chlorosilanes and TiCl₄ begin to etch fluoride powders, which tests only an order. Over 17 cases, the energy of an atom's whole removal from one flat face in r²SCAN+rVV10 put 28 of 38 like pairs (74%) in the measured order, where the mark was 75% and chance gives 50%. Those cases rest on seven slabs, and no other ligand or sort of surface was tested. With two or more ligands on the atom, one search alone can miss a far lower form. "], "members": [{"member": "1", "note": "[surface] + Zn(C₂H₅)₂ → [In with 1 C₂H₅] + ZnF(C₂H₅). By a learned potential, the surface with 1 C₂H₅ on its In atom and 1 F fewer is metastable by about 0.2 eV.", "r²SCAN+rVV10": 0.21, "HSE06-D3(BJ)": 0.17, "rev-vdW-DF2": 0.02, "ωB97M-V": 0.23}, {"member": "2", "note": "[In with 1 C₂H₅] + Zn(C₂H₅)₂ → [In with 2 C₂H₅] + ZnF(C₂H₅). With 2 C₂H₅, 1 of the surface's own F has gone to a new site, and that state's energy includes this, on which the methods can differ much. With 2 C₂H₅, a ligand is mainly bonded to a neighbouring In atom. By a learned potential, the surface with 2 C₂H₅ on its In atom and 2 F fewer is metastable by about 1.5 eV.", "r²SCAN+rVV10": 0.73, "HSE06-D3(BJ)": 0.49, "rev-vdW-DF2": 0.25, "RPBE": 0.0, "ωB97M-V": 0.7}, {"member": "3", "note": "[In with 2 C₂H₅] + Zn(C₂H₅)₂ → [In with 3 C₂H₅] + ZnF(C₂H₅). With 2 C₂H₅, 1 of the surface's own F has gone to a new site, and that state's energy includes this, on which the methods can differ much. With 2 C₂H₅, a ligand is mainly bonded to a neighbouring In atom. With 3 C₂H₅, the In atom has moved 3.3 Å from its site, and is already partly removed. With 3 C₂H₅, a ligand is mainly bonded to a neighbouring In atom. By a learned potential, the surface with 2 C₂H₅ on its In atom and 2 F fewer is metastable by about 1.5 eV.", "r²SCAN+rVV10": 0.91, "HSE06-D3(BJ)": 0.89, "rev-vdW-DF2": 0.82, "RPBE": 1.39, "ωB97M-V": 0.79}]}, {"quantity": "the energy of the whole removal from this site by that reagent, in eV", "methods_and_checks": ["A model of a step in thermal atomic layer etching. Materials and reagents are varied systematically, so this pair needn't be a known or workable etch. Each value is the energy of its equation's right side less the left, so a large positive one is a very unfavourable step. What isn't in square brackets is a gas. Each gas is the one written molecule, though some would condense or form dimers, as those of Al and Ga do strongly. Plane-wave PAW DFT, with no zero-point terms. Learned potentials proposed the structures, r²SCAN+rVV10 converged them, and any other method is a single point on those. RPBE has no dispersion term, so can put a state that dispersion binds, as it does a large adsorbed molecule, far too high. This sort missed our check against the temperatures at which chlorosilanes and TiCl₄ begin to etch fluoride powders, which tests only an order. Over 17 cases, the energy of an atom's whole removal from one flat face in r²SCAN+rVV10 put 28 of 38 like pairs (74%) in the measured order, where the mark was 75% and chance gives 50%. Those cases rest on seven slabs, and no other ligand or sort of surface was tested. With two or more ligands on the atom, one search alone can miss a far lower form. "], "members": [{"member": "1", "note": "[surface] + Zn(C₂H₅)₂ → [vacancy] + InF₂(C₂H₅) + ZnF(C₂H₅).", "r²SCAN+rVV10": 3.99, "HSE06-D3(BJ)": 3.52, "rev-vdW-DF2": 2.93, "RPBE": 1.65, "ωB97M-V": 3.81}, {"member": "2", "note": "[surface] + 2 Zn(C₂H₅)₂ → [vacancy] + InF(C₂H₅)₂ + 2 ZnF(C₂H₅).", "r²SCAN+rVV10": 3.66, "HSE06-D3(BJ)": 3.19, "rev-vdW-DF2": 2.59, "RPBE": 1.41, "ωB97M-V": 3.49}, {"member": "3", "note": "[surface] + 3 Zn(C₂H₅)₂ → [vacancy] + In(C₂H₅)₃ + 3 ZnF(C₂H₅).", "r²SCAN+rVV10": 3.85, "HSE06-D3(BJ)": 3.29, "rev-vdW-DF2": 2.77, "RPBE": 1.59, "ωB97M-V": 3.59}], "agreement": {"margin": 0.03, "all methods but RPBE": {"on_each_member's_sign": {"agree": 3, "disagree": 0}, "on_each_pair's_order": {"agree": 3, "disagree": 0}}, "all methods": {"on_each_member's_sign": {"agree": 3, "disagree": 0}, "on_each_pair's_order": {"agree": 3, "disagree": 0}}, "HSE06-D3(BJ) against r²SCAN+rVV10": {"on_each_member's_sign": {"agree": 3, "disagree": 0}, "on_each_pair's_order": {"agree": 3, "disagree": 0}, "mean_difference": -0.5, "mean_absolute_difference_as_percent_of_the_mean_size": 13.0, "mean_absolute_difference_in_changes_between_members_as_percent_of_their_mean_size": 27.3}, "rev-vdW-DF2 against r²SCAN+rVV10": {"on_each_member's_sign": {"agree": 3, "disagree": 0}, "on_each_pair's_order": {"agree": 3, "disagree": 0}, "mean_difference": -1.07, "mean_absolute_difference_as_percent_of_the_mean_size": 27.9, "mean_absolute_difference_in_changes_between_members_as_percent_of_their_mean_size": 6.1}, "ωB97M-V against r²SCAN+rVV10": {"on_each_member's_sign": {"agree": 3, "disagree": 0}, "on_each_pair's_order": {"agree": 3, "disagree": 0}, "mean_difference": -0.203, "mean_absolute_difference_as_percent_of_the_mean_size": 5.3, "mean_absolute_difference_in_changes_between_members_as_percent_of_their_mean_size": 27.3}, "RPBE against r²SCAN+rVV10": {"on_each_member's_sign": {"agree": 3, "disagree": 0}, "on_each_pair's_order": {"agree": 3, "disagree": 0}, "mean_difference": -2.28, "mean_absolute_difference_as_percent_of_the_mean_size": 59.6, "mean_absolute_difference_in_changes_between_members_as_percent_of_their_mean_size": 27.3}}}]}